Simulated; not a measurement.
{"formula": "Cs2Ho2HfS6", "space_group": "C2/m", "property": "refractive index and optical absorption", "method": {"name": "r²SCAN+rVV10 by independent particles, moved to HSE06's gap, without excitons, local fields, phonons or spin–orbit coupling", "program": "our DFT code", "known_error": "We have no test with 4f electrons held in the core, and in our tests on 54 other crystals with direct gaps over 1.2 eV, it missed the refractive index measured below the gap by 3% on average."}, "notes": ["The 4f electrons of Ho are held in the core, so every transition from or to them is missing, and the real crystal can absorb light below these onsets.", "Spin–orbit coupling, which is left out, narrows the band gap by an estimated 0.07 eV, but hardly changes the least direct one.", "The onsets share the error of HSE06's gap. In our tests on six semiconductors with 4f electrons in the core, HSE06's gap was narrower than the measured one, mostly an edge of absorption, by 0.35 eV on average and by up to 0.6.", "Coordinates of k are in the reciprocal axes of the conventional cell.", "The remaining notes are on the crystal's structure and ground state.", "Ho is calculated as trivalent, with its 4f electrons held in the core, so their moment and levels are left out. Its PAW file is pslibrary's, regenerated with an added f projector that was set by agreement with VASP.", "The gap in r²SCAN+rVV10 is usually too narrow, but the 4f levels that are left out, above all Pr's and Tb's, can really lie inside a wide gap, and make the real one narrower still.", "The ground state's values with spin–orbit coupling are our DFT code's without it, plus the changes that VASP finds in r²SCAN, since our DFT code can't add it with our PAW files that hold 4f electrons in the core."], "values": {"refractive_index_at_long_wavelengths": 2.21, "electronic_permittivity": 4.87, "refractive_index_at_589_nm": 2.33, "refractive_index_at_589_nm_by_polarisation": {"perpendicular to the ab plane": 2.22, "along a": 2.38, "along b": 2.38}, "birefringence_at_long_wavelengths": 0.119, "birefringence_at_589_nm": 0.159, "abbe_number": 13, "onset_of_direct_absorption_at_1_per_μm_eV": 3.64, "onset_above_band_gap_eV": 0.73, "onset_of_direct_absorption_at_10_per_μm_eV": 3.83, "direct_absorption_at_589_nm_per_μm": 0, "efficiency_of_an_ideal_solar_cell_0.5_μm_thick_by_direct_absorption_percent": 0.7}, "structure": {"cell": {"a": 6.744, "b": 11.628, "c": 8.482, "beta": 105.94}, "sites": [["Cs", "4g", 0, 0.1696, 0], ["Ho", "4h", 0, 0.3333, 0.5], ["Hf", "2c", 0, 0, 0.5], ["S", "4i", 0.2549, 0, 0.3238], ["S", "8j", 0.22, 0.1578, 0.6775]], "relaxed_in": "r²SCAN+rVV10", "starting_structure": "a calculated one from the Alexandria database"}, "ground_state": {"method": "r²SCAN+rVV10", "program": "our DFT code", "energy_above_hull_meV_per_atom": 0, "magnetic_order_without_4f_moments": "none"}, "notes_on_the_results": {"notes": ["Every transition is moved up by 0.63 eV, which makes the least direct gap 3.26 eV, as in HSE06. The band gap in HSE06 is 2.91 eV, and without phonons nothing is absorbed between the two.", "The transition across r²SCAN+rVV10's least direct gap, at the zone-boundary point k = (0, 1, 0), is forbidden or nearly so: its Kane energy 2|p|²/m is under 0.01 eV. The first transition at that point whose mean Kane energy is 1 eV or more lies 0.47 eV higher.", "Direct absorption that is under 1 per μm, but can still matter in a thick piece, begins at the least direct gap of 3.26 eV.", "The polarisations' onsets lie close together: their spread, from where one reaches 1 per μm to where all do, is 0.08 eV.", "Up to 10 eV, the mean ε₂, smoothed by 0.1 eV, has peaks of 9.3 at 4.1 eV, 4.1 at 5.3 eV and 6.9 at 7.3 eV.", "Sunlight (AM1.5G) offers 2.4 mA/cm² above the band gap of 2.91 eV, of which a film 500 nm thick on a mirror, with no reflection at its front, absorbs 0.3 by direct transitions. With only the radiative loss of a perfect absorber with that gap, a film's efficiency would be 0.7%. With so indirect a gap a real film also absorbs with a phonon's help, as silicon does, and could be far more efficient."]}, "run_times": {"this_property": ["Our DFT code, HSE06 single point with band energies (11 atoms, 30 k-points, bands at 4 k-points): 2.9 min on 16 vCPUs (Intel Xeon).", "Our DFT code, r²SCAN+rVV10 single point with independent-particle optics (11 atoms, 63 k-points, 123 bands, k·p interpolation between the k-points): 2.9 min on 4 vCPUs (Intel Xeon).", "Our DFT code, r²SCAN+rVV10 single point with independent-particle optics (11 atoms, 63 k-points, 1 k-point for the optics, 40 empty bands): 92 s on 4 vCPUs (Intel Xeon).", "Together these used 64 vCPU-minutes."]}}